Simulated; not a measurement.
{"formula": "Cs3LuSb2O6", "space_group": "P-3m1", "property": "refractive index and optical absorption", "method": {"name": "r²SCAN by independent particles, moved to HSE06's gap, without excitons, local fields, phonons or spin–orbit coupling", "program": "dft", "known_error": "In our tests on 54 crystals with direct gaps over 1.2 eV, it missed the refractive index measured below the gap by 3% on average, while Abbe numbers were about a quarter too high, and absorption near the edge was often only half the measured."}, "notes": ["If p, d or f levels of Sb form a band edge, spin–orbit coupling mixes them, which can shrink the spread between polarisations.", "r²SCAN puts lutetium's filled 4f level too high, so it may form the valence top here or mix into it, where a real crystal's doesn't.", "The onsets share the error of HSE06's gap. In our tests on 31 oxides and halides of Zn, Cd, Ga, In, Ge, Sn or Sb, HSE06's gap was nearly always narrower than the measured one, by 0.55 eV on average.", "The remaining notes are on the crystal's structure and ground state.", "The gap in r²SCAN is typically 20 to 30% too narrow, by our tests."], "caution": "Some of these results are doubtful; see the notes after them.", "values": {"refractive_index_at_long_wavelengths": 1.9, "electronic_permittivity": 3.6, "refractive_index_at_589_nm": 1.95, "refractive_index_at_589_nm_by_polarisation": {"across c": 1.98, "along c": 1.89}, "birefringence_at_long_wavelengths": 0.077, "birefringence_at_589_nm": 0.091, "abbe_number": 22, "onset_of_direct_absorption_at_1_per_μm_eV": 3.83, "onset_above_band_gap_eV": 0.13, "onset_of_direct_absorption_at_10_per_μm_eV": 4.4, "direct_absorption_at_589_nm_per_μm": 0, "efficiency_of_an_ideal_solar_cell_0.5_μm_thick_by_direct_absorption_percent": 0.2}, "structure": {"cell": {"a": 6.206, "c": 7.861}, "sites": [["Cs", "1a", 0, 0, 0], ["Cs", "2d", "1/3", "2/3", 0.3211], ["Lu", "1b", 0, 0, 0.5], ["Sb", "2d", "1/3", "2/3", 0.7747], ["O", "6i", 0.172, 0.828, 0.663]], "relaxed_in": "r²SCAN", "starting_structure": "a guess, made by putting other elements into another crystal's structure, and relaxing or resizing it with learned potentials"}, "ground_state": {"method": "r²SCAN", "program": "dft", "energy_above_hull_meV_per_atom": 0, "magnetic_order": "none"}, "notes_on_the_results": {"notes": ["Every transition is moved up by 0.71 eV, which makes the least direct gap 3.83 eV, as in HSE06. The band gap in HSE06 is 3.70 eV, and without phonons nothing is absorbed between the two.", "The transition across r²SCAN's least direct gap, at Γ, is allowed: its Kane energy 2|p|²/m is 2.08 eV, as a mean over polarisations (3.1 across c and 0.00 along c). That is summed over the 2 transitions within about 0.03 eV of the lowest.", "Some polarisation reaches 1 per μm at 3.83 eV, and at 4.00 eV all of them do, a spread of 0.17 eV. By axis, it is first reached at 3.83 eV across c and 4.00 eV along c.", "Up to 11 eV, the mean ε₂, smoothed by 0.1 eV, has 5 peaks, of which the lowest in energy and the most prominent are 2.7 at 4.6 eV, 2.4 at 5.2 eV, 3.5 at 7.9 eV and 3.5 at 8.9 eV.", "Spin–orbit coupling, which is left out, narrows the least direct gap by 0.05 eV, and may move the onsets by as much."]}, "run_times": {"this_property": ["HSE06 single point with band energies (12 atoms, 36 k-points, bands at 3 k-points): 28 s on 16 vCPUs (Intel Xeon).", "r²SCAN single point with independent-particle optics (12 atoms, 100 k-points, 114 bands, k·p interpolation between the k-points): 61 s on 4 vCPUs (Intel Xeon).", "r²SCAN single point with independent-particle optics (12 atoms, 100 k-points, 1 k-point for the optics, 28 empty bands): 21 s on 4 vCPUs (Intel Xeon).", "Together these used 13 vCPU-minutes."]}}